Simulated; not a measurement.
{"formula": "KMo3O9", "space_group": "C2/m", "property": "effective masses", "method": {"name": "r²SCAN+U without spin–orbit coupling or phonons, as the bare bands' conductivity masses, averaged over each edge's carriers at 300 K", "program": "The DFT code and BoltzTraP2 26.3.1", "known_error": "We have no test on magnets, whose masses depend strongly on the functional and the U."}, "notes": ["A carrier's mass is the harmonic mean over directions.", "The distance to the next band is the least at one k-point, among the states within 0.1 eV of the edge.", "The moments are held in their order, which a real crystal may have lost at 300 K. Another order, even of nearly the same energy, can halve or double a heavy mass.", "Values are capped at 50 mₑ. A heavier mass is only rough, and the interpolation's noise can make it far too light.", "These masses can depend strongly on the U, and with the same U two codes differed by a quarter in one of our tests. Real carriers in such a crystal may hop as small polarons, which are left out.", "Coordinates of k are in the reciprocal axes of the conventional cell.", "The remaining notes are on the crystal's structure and ground state.", "r²SCAN+U can choose the wrong magnetic order, or give one to a crystal that really has none."], "caution": "The crystal's structure or ground state is in some doubt; see the notes after the results.", "structure": {"cell": {"a": 14.634, "b": 7.666, "c": 6.409, "beta": 92.4}, "sites": [["K", "4i", 0.1909, 0, 0.8391], ["Mo", "4i", 0.3768, 0, 0.3616], ["Mo", "8j", 0.0604, 0.2399, 0.2665], ["O", "4g", 0, 0.2442, 0], ["O", "4i", 0.0374, 0, 0.2942], ["O", "4i", 0.2763, 0, 0.4856], ["O", "4i", 0.3481, 0, 0.102], ["O", "4i", 0.4609, 0, 0.6943], ["O", "8j", 0.0826, 0.2634, 0.5861], ["O", "8j", 0.1702, 0.2348, 0.1993]], "relaxed_in": "r²SCAN+U (U = 2.7 eV on Mo)", "starting_structure": "a measured one from the Crystallography Open Database"}, "values": {"electron_mass_mₑ": 1.2, "electron_masses_by_direction_mₑ": {"along b": 0.4, "along c": "over 50", "normal to the bc plane": "over 50"}, "electron_density_of_states_mass_mₑ": 7.4, "effective_density_of_conduction_states_at_300_K_per_cm3": 5.1e+20, "conduction_bottom_at": "zone-boundary point k = (0.5, 0.5, −0.5)", "distance_to_the_next_conduction_band_of_its_spin_eV": 0.67, "hole_mass_mₑ": 0.94, "hole_masses_by_direction_mₑ": {"along b": 0.34, "along c": 4.8, "normal to the bc plane": "over 50"}, "hole_density_of_states_mass_mₑ": 3.5, "effective_density_of_valence_states_at_300_K_per_cm3": 1.6e+20, "valence_top_at": "zone-boundary point k = (0.5, 0.5, 0)", "distance_to_the_next_valence_band_of_its_spin_eV": 1.96}, "ground_state": {"method": "r²SCAN+U", "program": "dft", "energy_above_hull_meV_per_atom": 20, "magnetic_order": "antiferromagnetic"}, "notes_on_the_results": {"notes": ["Electrons, whose edge lies at the zone-boundary point k = (0.5, 0.5, −0.5): 0.40 mₑ along b, 93 along c and 28000 normal to the bc plane, with a harmonic mean of 1.20. Their density-of-states mass, with all bands and valleys, is 7.42 mₑ. At the edge's own wavevector, the next band of its spin lies 0.78 eV higher. Among the states within 0.1 eV of the edge, that vertical distance falls to about 0.67 eV.", "Holes, whose edge lies at the zone-boundary point k = (0.5, 0.5, 0): 0.34 mₑ along b, 4.78 along c and 14000 normal to the bc plane, with a harmonic mean of 0.94. Their density-of-states mass, with all bands and valleys, is 3.46 mₑ. At the edge's own wavevector, the next band of its spin lies 2.13 eV lower. Among the states within 0.1 eV of the edge, that vertical distance falls to about 1.96 eV.", "The remaining notes are on the crystal's structure and ground state.", "Where a spin is spread over several atoms, as here, the gap in r²SCAN+U was mostly from a tenth to nearly all of HSE06's in our tests."]}, "run_times": {"this_property": ["r²SCAN+U single point with band energies, 7 runs (26 atoms, 120 k-points, spin-polarised): from 21 s (bands at 2 k-points) to 2.3 min (bands at 320 k-points) on 16 vCPUs (AMD EPYC), summing to 11 min.", "BoltzTraP2, band interpolation and Boltzmann transport (26 atoms, 4 bands, 844 irreducible k-points): 22 s on 4 vCPUs (Intel Xeon).", "Together these used 2.9 vCPU-hours."]}}